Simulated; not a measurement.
{"material": "amorphous Ti₀.₆Si₀.₄O₂ on Si", "family": "amorphous insulators on silicon, germanium and other cubic channels", "design": {"channel": "Si", "host": "Ti", "guest": "Si", "share": 0.4, "nitrogen": 0}, "what": "one cell of amorphous Ti₀.₆Si₀.₄O₂", "formula": "Ti21O70Si14", "method": "Quenched from the melt with the learned potential PET-MAD, which also gave the vibrations, and relaxed with its cell in r²SCAN (our DFT code). The gap with vibrations is from one snapshot, so its difference from the gap at rest is noisy. A gap is at Γ. It passes over one filled level for every 20 anions, and up to as many empty ones that are spread over fewer than ten atoms. The optical permittivity is from r²SCAN in VASP.", "check_against_measurements": {"summary": "This method failed its check, against internal photoemission from one group on 12 channels and photoemission from seven groups on silicon. Between channels, a change in the insulator's conduction edge over the channel's valence edge was 0.68 eV off (root mean square), where 0.5 was allowed and predicting no change gives 0.70. A change of insulator was 0.69 eV off for electrons, against 0.64, and 0.87 for holes, against 0.92. Without silica, both were about twice as far off as predicting no change. Against internal photoemission, the conduction edges of insulators other than silica lay 0.5 eV too low on silicon, on average, and 0.5 eV too high on germanium. Barriers for holes were 0.7 eV too high on average, and Al₂O₃'s and HfO₂'s on silicon 0.9 to 2.3 eV too high. Nine of the alloy channels weren't compared, SiGe among them. The channel's gap, which the barrier for electrons subtracts, is unchecked, as are the density, the permittivity and the bonds.", "properties": {}}, "caveats": ["By our own rule, a cell is partly crystallised if its cations' strongest Bragg peak is over half a perfect crystal's. Glassy ones have 0.15 to 0.4 of it, and some lie between.", "The hybrid's gaps of these glasses can miss those of real films by about 2 eV either way. Silica's is 9.9 eV against a measured 8.9 (Afanas'ev and Stesmans, 2000)."], "quench_ps": 13.8, "partly_crystallised": false, "density_g_cm3": 2.748, "optical_permittivity_zz": 3.315, "gap_ev": {"r2scan": 3.663, "hse06": 4.891, "dielectric_dependent_pbe0": 6.19, "dielectric_dependent_pbe0_with_vibrations": 6.011}, "cations": {"Si": {"anions_around": 4.0, "median_bond_angstrom": 1.624}, "Ti": {"anions_around": 4.952, "median_bond_angstrom": 1.848}}, "largest_force_left_ev_angstrom": 0.042, "structure_from_learned_potential": {"lattice_angstrom": [[11.452, 0.0, 0.0], [0.0, 11.452, 0.0], [0.0, 0.0, 11.452]], "sites_fractional": [["O", 0.526, 0.7374, 0.0074], ["O", 0.5093, 0.7855, 0.3834], ["O", 0.1036, 0.8259, 0.4192], ["O", 0.8144, 0.38, 0.5073], ["O", 0.9395, 0.5053, 0.7084], ["O", 0.3208, 0.3944, 0.9368], ["Si", 0.2234, 0.4211, 0.0386], ["Ti", 0.6064, 0.315, 0.0694], ["Ti", 0.7738, 0.9773, 0.5643], ["Si", 0.2083, 0.7735, 0.3433], ["Si", 0.941, 0.687, 0.0083], ["Si", 0.4325, 0.6658, 0.3813], ["Ti", 0.0073, 0.4331, 0.8492], ["O", 0.1287, 0.577, 0.827], ["O", 0.4972, 0.2469, 0.1597], ["O", 0.5503, 0.4561, 0.6484], ["Ti", 0.8865, 0.2139, 0.148], ["O", 0.2922, 0.8774, 0.2852], ["O", 0.4854, 0.577, 0.4749], ["Ti", 0.4517, 0.0017, 0.6297], ["O", 0.8095, 0.0812, 0.1823], ["O", 0.6824, 0.9427, 0.9983], ["Ti", 0.7975, 0.9187, 0.8908], ["Si", 0.4319, 0.4874, 0.5704], ["O", 0.8896, 0.7653, 0.7226], ["O", 0.9194, 0.9243, 0.5225], ["O", 0.942, 0.9415, 0.3005], ["O", 0.4107, 0.9357, 0.9498], ["O", 0.3178, 0.2166, 0.3565], ["O", 0.7114, 0.6223, 0.6785], ["Ti", 0.9931, 0.6427, 0.74], ["Ti", 0.6004, 0.3166, 0.7859], ["O", 0.1538, 0.6939, 0.2405], ["Ti", 0.884, 0.1514, 0.7884], ["O", 0.11, 0.3771, 0.7269], ["O", 0.0787, 0.7094, 0.0265], ["O", 0.6487, 0.2748, 0.3661], ["O", 0.4368, 0.2939, 0.7691], ["Si", 0.345, 0.2434, 0.4928], ["O", 0.0425, 0.1048, 0.771], ["O", 0.2526, 0.3257, 0.14], ["O", 0.029, 0.177, 0.0712], ["O", 0.4323, 0.6135, 0.2489], ["Ti", 0.6078, 0.1337, 0.441], ["O", 0.3153, 0.7516, 0.818], ["O", 0.9035, 0.0593, 0.923], ["O", 0.8876, 0.6484, 0.1342], ["Si", 0.6085, 0.5522, 0.741], ["O", 0.5137, 0.6394, 0.7926], ["O", 0.3328, 0.5426, 0.651], ["Si", 0.3372, 0.273, 0.8669], ["O", 0.5573, 0.467, 0.071], ["O", 0.3495, 0.0484, 0.7509], ["Ti", 0.4346, 0.9233, 0.361], ["O", 0.695, 0.8137, 0.8159], ["O", 0.9031, 0.2867, 0.2862], ["O", 0.3087, 0.0648, 0.1549], ["O", 0.5135, 0.0593, 0.3377], ["O", 0.3735, 0.9463, 0.505], ["O", 0.8839, 0.8118, 0.9696], ["Si", 0.7511, 0.7566, 0.6978], ["O", 0.7506, 0.8549, 0.2116], ["O", 0.9278, 0.2931, 0.8665], ["O", 0.6112, 0.2471, 0.9239], ["O", 0.7692, 0.1542, 0.5186], ["O", 0.6505, 0.4577, 0.8379], ["Ti", 0.2349, 0.6403, 0.7311], ["Ti", 0.3469, 0.2126, 0.2013], ["Ti", 0.624, 0.8406, 0.1034], ["Ti", 0.081, 0.1193, 0.9338], ["O", 0.093, 0.4107, 0.9884], ["O", 0.4916, 0.8747, 0.7166], ["Si", 0.1901, 0.6801, 0.1045], ["Ti", 0.3493, 0.9195, 0.108], ["O", 0.2008, 0.0144, 0.9451], ["Si", 0.8187, 0.2658, 0.588], ["O", 0.7294, 0.9973, 0.3885], ["Si", 0.8066, 0.9728, 0.2725], ["O", 0.1181, 0.6966, 0.6467], ["O", 0.7685, 0.5213, 0.3084], ["O", 0.3805, 0.3791, 0.5003], ["Si", 0.9654, 0.8524, 0.4099], ["O", 0.947, 0.228, 0.6347], ["O", 0.6479, 0.678, 0.1757], ["Ti", 0.4645, 0.7839, 0.8417], ["O", 0.9248, 0.5904, 0.9069], ["O", 0.799, 0.0175, 0.7319], ["O", 0.7165, 0.8309, 0.5842], ["O", 0.3799, 0.1634, 0.9484], ["O", 0.8888, 0.7354, 0.377], ["O", 0.4952, 0.9024, 0.1755], ["Ti", 0.7992, 0.6697, 0.2604], ["O", 0.7595, 0.3064, 0.1095], ["O", 0.2982, 0.6951, 0.4198], ["O", 0.2505, 0.5541, 0.0813], ["Ti", 0.117, 0.2342, 0.6835], ["Ti", 0.519, 0.611, 0.1155], ["Si", 0.3333, 0.0403, 0.8899], ["O", 0.2865, 0.7783, 0.0761], ["O", 0.2306, 0.2156, 0.573], ["O", 0.4612, 0.1719, 0.5359], ["O", 0.2047, 0.2195, 0.8382], ["O", 0.6035, 0.0257, 0.5744], ["O", 0.7401, 0.2632, 0.7102], ["Ti", 0.7785, 0.3676, 0.3529]]}, "structure_after_r2scan": {"lattice_angstrom": [[11.119, -0.122, 0.473], [-0.122, 11.532, -0.068], [0.473, -0.068, 11.889]], "sites_fractional": [["O", 0.534, 0.7422, 0.0173], ["O", 0.5119, 0.778, 0.361], ["O", 0.0947, 0.8131, 0.4193], ["O", 0.8331, 0.3743, 0.5074], ["O", 0.9302, 0.4933, 0.7511], ["O", 0.3262, 0.3905, 0.9265], ["Si", 0.2208, 0.4211, 0.0281], ["Ti", 0.6145, 0.3132, 0.0618], ["Ti", 0.7627, 0.9754, 0.5649], ["Si", 0.2038, 0.7687, 0.3352], ["Si", 0.9462, 0.7101, 0.0298], ["Si", 0.4312, 0.6582, 0.3608], ["Ti", 0.0407, 0.4093, 0.8261], ["O", 0.1252, 0.5643, 0.8268], ["O", 0.4939, 0.2491, 0.152], ["O", 0.5231, 0.4871, 0.6411], ["Ti", 0.8877, 0.2162, 0.1524], ["O", 0.291, 0.8808, 0.2899], ["O", 0.4783, 0.5713, 0.4503], ["Ti", 0.4468, 0.9588, 0.6403], ["O", 0.8131, 0.0843, 0.2043], ["O", 0.6881, 0.9465, 0.0024], ["Ti", 0.8046, 0.9081, 0.8905], ["Si", 0.4131, 0.5124, 0.5634], ["O", 0.8649, 0.7765, 0.7657], ["O", 0.9156, 0.9278, 0.5214], ["O", 0.9469, 0.9376, 0.3031], ["O", 0.4063, 0.9401, 0.9575], ["O", 0.3252, 0.2471, 0.3488], ["O", 0.6995, 0.6294, 0.6986], ["Ti", 0.9711, 0.6399, 0.7838], ["Ti", 0.6132, 0.2943, 0.7878], ["O", 0.149, 0.6945, 0.2345], ["Ti", 0.8979, 0.1305, 0.7596], ["O", 0.1287, 0.3725, 0.6938], ["O", 0.0902, 0.728, 0.0269], ["O", 0.6737, 0.2703, 0.3576], ["O", 0.4519, 0.2797, 0.7624], ["Si", 0.3518, 0.2633, 0.4807], ["O", 0.0577, 0.0836, 0.7417], ["O", 0.2468, 0.3331, 0.1302], ["O", 0.0181, 0.1735, 0.0559], ["O", 0.4365, 0.6026, 0.2339], ["Ti", 0.6115, 0.1393, 0.4407], ["O", 0.3042, 0.7521, 0.852], ["O", 0.9063, 0.0447, 0.8992], ["O", 0.9035, 0.6649, 0.1552], ["Si", 0.5862, 0.5489, 0.7445], ["O", 0.4969, 0.6238, 0.8282], ["O", 0.3194, 0.5957, 0.6331], ["Si", 0.3398, 0.2683, 0.8583], ["O", 0.5779, 0.4652, 0.0546], ["O", 0.3596, 0.0309, 0.7587], ["Ti", 0.4343, 0.9178, 0.3681], ["O", 0.6593, 0.8251, 0.8296], ["O", 0.9163, 0.3085, 0.272], ["O", 0.3032, 0.0722, 0.1577], ["O", 0.5158, 0.0535, 0.3505], ["O", 0.3716, 0.924, 0.5122], ["O", 0.8807, 0.8277, 0.9947], ["Si", 0.7301, 0.7649, 0.7186], ["O", 0.7488, 0.8588, 0.2198], ["O", 0.9671, 0.2585, 0.8455], ["O", 0.6204, 0.2387, 0.9237], ["O", 0.7678, 0.1529, 0.5206], ["O", 0.6392, 0.4438, 0.8135], ["Ti", 0.2261, 0.6645, 0.7478], ["Ti", 0.3362, 0.2243, 0.1961], ["Ti", 0.6346, 0.8445, 0.1075], ["Ti", 0.0657, 0.1231, 0.9154], ["O", 0.0925, 0.4021, 0.9769], ["O", 0.4776, 0.8306, 0.7128], ["Si", 0.1951, 0.685, 0.1014], ["Ti", 0.3562, 0.927, 0.1197], ["O", 0.1851, 0.0198, 0.933], ["Si", 0.8345, 0.2589, 0.5809], ["O", 0.7287, 0.9885, 0.4012], ["Si", 0.8089, 0.9707, 0.2821], ["O", 0.0956, 0.7297, 0.7036], ["O", 0.7637, 0.5259, 0.3152], ["O", 0.3456, 0.3969, 0.5221], ["Si", 0.9578, 0.8521, 0.4108], ["O", 0.9654, 0.2132, 0.6127], ["O", 0.6613, 0.6773, 0.1649], ["Ti", 0.4631, 0.7769, 0.8609], ["O", 0.9147, 0.6196, 0.933], ["O", 0.7933, 0.0136, 0.7225], ["O", 0.7108, 0.8297, 0.6031], ["O", 0.3706, 0.1631, 0.9409], ["O", 0.8679, 0.7418, 0.3868], ["O", 0.5025, 0.9163, 0.1756], ["Ti", 0.7916, 0.6746, 0.2702], ["O", 0.7674, 0.2963, 0.0973], ["O", 0.2915, 0.6874, 0.4], ["O", 0.2425, 0.5561, 0.0673], ["Ti", 0.1318, 0.2194, 0.6692], ["Ti", 0.5358, 0.6081, 0.1049], ["Si", 0.3291, 0.0351, 0.8939], ["O", 0.3022, 0.7804, 0.0873], ["O", 0.2465, 0.1918, 0.5576], ["O", 0.4833, 0.2178, 0.5068], ["O", 0.208, 0.2223, 0.8192], ["O", 0.5859, 0.029, 0.5819], ["O", 0.7648, 0.2557, 0.7096], ["Ti", 0.7934, 0.3764, 0.3591]]}, "run_times": ["r²SCAN and HSE06 on the channel's crystal in our DFT code (8 atoms): 26 s on 16 vCPUs (Intel Xeon).", "melt, quench and vibrations of the glass with PET-MAD, 6 runs (105 atoms): 3,016 to 3,149 s each on 4 vCPUs (AMD EPYC).", "r²SCAN relaxation of the glass in our DFT code, 6 runs (105 atoms): 225 to 812 s each on 16 vCPUs (AMD EPYC, Intel Xeon).", "levels of the glass in our DFT code, once with HSE06 and twice with dielectric-dependent PBE0, 6 runs (105 atoms): 251 to 456 s each on 16 vCPUs (AMD EPYC, Intel Xeon).", "melt and quench of the insulator on the channel with PET-MAD, 10 runs (224 atoms): 830 to 1,392 s each on 16 vCPUs (AMD EPYC, Intel Xeon).", "r²SCAN relaxation of the stack in our DFT code, 10 runs (224 atoms): 126 to 405 s each on 16 vCPUs (Intel Xeon)."]}